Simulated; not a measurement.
{"formula": "Ni4GeSi3", "space_group": "P2_1/m", "property": "relaxed structure and formation energy", "method": {"name": "r²SCAN", "program": "dft", "known_error": "On alloys and other crystals with few anions or none in our tests, it missed measured formation enthalpies by 0.05 eV per atom and volumes by 1.5% on average. Its competing phases and elements may have used one too. Put on one zero, their energies agreed within 0.13 meV per atom in nine of ten, but about one magnetic run in fifty ended in another state."}, "notes": ["A learned potential took the relaxation's first steps, and DFT finished it. No distortion of lower symmetry was looked for, except any that an order of spins or orbitals brings, so the crystal may be unstable against one.", "The hull is built from a list of measured and predicted phases of these elements, in the same method. Most of those were relaxed by a learned potential and then loosely by DFT, which in a few left the potential's cell as it was.", "In our tests the cohesive energies of 22 transition metals missed by 0.4 eV per atom on average, and a compound carries its elements' errors in proportion.", "The states at the Fermi level are averaged over about 0.1 eV.", "A label such as Ni1 counts that element's sites, in the structure's order.", "The formation energy is relative to ferromagnetic fcc Ni, diamond Ge and diamond Si."], "values": {"formation_energy_eV_per_atom": -0.413, "energy_above_hull_meV_per_atom": 23, "cohesive_energy_eV_per_atom": 4.97, "band_gap_eV": 0.0, "states_at_fermi_level_per_eV_per_atom": 0.26, "unenhanced_sommerfeld_coefficient_mJ_per_K2_per_mol_of_atoms": 0.62, "density_g_per_cm3": 6.64, "volume_Å3_per_atom": 12.25, "magnetic_order": "none", "dimensions_of_bonding": 3, "is_polar": false, "nearest_neighbours_Å": {"Ni–Si": 2.26, "Ni–Ge": 2.32}, "neighbours": {"Ni1 and Ni4": "5 Si at 2.26 to 2.41 Å, 1 Ge at 2.32 to 2.43 Å and 4 Ni at 2.64 to 2.76 Å", "Ni2": "4 Si (1 at 2.26, 2 at 2.38 and 1 at 2.44 Å), 2 Ge at 2.36 Å and 4 Ni (1 at 2.60, 2 at 2.67 and 1 at 2.76 Å)", "Ni3": "4 Si (1 at 2.27, 2 at 2.30 and 1 at 2.38 Å), 2 Ge at 2.44 Å and 4 Ni (1 at 2.60 and 3 at 2.76 Å)", "Ge": "6 Ni at 2.32 to 2.44 Å and 2 Si at 2.71 Å", "Si1": "6 Ni at 2.27 to 2.44 Å and 2 Ge at 2.71 Å", "Si2 and Si3": "6 Ni at 2.26 to 2.41 Å and 2 Si at 2.68 Å"}, "shortest_distances_of_other_pairs_Å": {"Ge–Ge": 3.36}, "lowest_mixture_of_other_formulas": [{"formula": "NiSi", "space_group": "Pnma", "share_of_atoms": 0.5, "formation_energy_eV_per_atom": -0.475, "structure_is_from": "the Materials Project"}, {"formula": "Ni2Si", "space_group": "Pnma", "share_of_atoms": 0.375, "formation_energy_eV_per_atom": -0.529, "structure_is_from": "the Materials Project"}, {"formula": "Ge", "share_of_atoms": 0.125}], "energy_above_that_mixture_meV_per_atom": 23}, "structure": {"cell": {"a": 5.175, "b": 3.358, "c": 11.275, "beta": 90.07}, "sites": [["Ni", "2e", 0.0057, 0.25, 0.0925], ["Ni", "2e", 0.0125, 0.25, 0.592], ["Ni", "2e", 0.4964, 0.25, 0.6533], ["Ni", "2e", 0.5126, 0.25, 0.1521], ["Ge", "2e", 0.1838, 0.25, 0.2921], ["Si", "2e", 0.183, 0.25, 0.7939], ["Si", "2e", 0.6801, 0.25, 0.9586], ["Si", "2e", 0.6818, 0.25, 0.4604]], "relaxed_in": "r²SCAN", "before_relaxation": {"source": "an ordered model of a disordered alloy, made by putting other elements into a structure from the Materials Project or the Crystallography Open Database and relaxing it with the learned potential PET-OMat", "space_group": "P2_1/m", "cell": {"a": 5.328, "b": 3.286, "c": 11.415, "beta": 90.2}, "sites": [["Ni", "2e", 0.0058, 0.25, 0.092], ["Ni", "2e", 0.0146, 0.25, 0.5916], ["Ni", "2e", 0.4941, 0.25, 0.6534], ["Ni", "2e", 0.5142, 0.25, 0.1525], ["Ge", "2e", 0.1854, 0.25, 0.2897], ["Si", "2e", 0.1828, 0.25, 0.7915], ["Si", "2e", 0.6798, 0.25, 0.961], ["Si", "2e", 0.6817, 0.25, 0.4637]]}}, "notes_on_the_results": {"notes": ["Another structure of this formula, one from OQMD in space group Pm, is level with the crystal, and has nearly the same volume.", "No lower state came from starting with parallel spins."]}, "run_times": {"relaxation_and_ground_state": ["The learned potential PET-OMat, first guess at the structure, which DFT may not use (16 atoms): 8 s on 4 vCPUs (Intel Xeon).", "r²SCAN single point, 2 runs (16 atoms): 16 s (160 k-points, light settings) and 18 s (48 k-points, spin-polarised) on 4 vCPUs (AMD EPYC).", "r²SCAN single point, 3 runs (16 atoms): from 8 s (160 k-points, spin-polarised, light settings) to 13 s (462 k-points) on 16 vCPUs (AMD EPYC), summing to 31 s.", "r²SCAN relaxation, 2 runs (16 atoms): 14 s (192 k-points, 9 steps) and 28 s (462 k-points, 6 steps) on 16 vCPUs (AMD EPYC).", "r²SCAN single point with band energies (16 atoms, 224 k-points, bands at 300 k-points): 21 s on 16 vCPUs (AMD EPYC).", "Together these used 28 vCPU-minutes."]}}